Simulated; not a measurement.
{"formula": "Ba4InTaO8", "space_group": "Cmmm", "property": "refractive index and optical absorption", "method": {"name": "r²SCAN by independent particles, moved to HSE06's gap, without excitons, local fields, phonons or spin–orbit coupling", "program": "dft", "known_error": "In our tests on 54 crystals with direct gaps over 1.2 eV, it missed the refractive index measured below the gap by 3% on average, while Abbe numbers were about a quarter too high, and absorption near the edge was often only half the measured."}, "notes": ["The onsets share the error of HSE06's gap. In our tests on 35 oxides of early transition metals to which it gave over 4 eV, HSE06's gap was always wider than the measured one, mostly an edge of absorption, by 1.0 eV on average.", "Coordinates of k are in the reciprocal axes of the conventional cell.", "The remaining notes are on the crystal's structure and ground state.", "In a wide-gap oxide of Ti, V, Nb, Ta, Mo or W, the gap in r²SCAN is typically 0 to 15% below the measured edge of absorption, by our tests."], "structure": {"cell": {"a": 5.885, "b": 13.358, "c": 5.899}, "sites": [["Ba", "4i", 0, 0.3533, 0], ["Ba", "4j", 0, 0.1458, 0.5], ["In", "2a", 0, 0, 0], ["Ta", "2c", 0.5, 0, 0.5], ["O", "4i", 0, 0.1609, 0], ["O", "4j", 0, 0.3485, 0.5], ["O", "8o", 0.2612, 0, 0.2639]], "relaxed_in": "r²SCAN", "starting_structure": "a calculated one, made by putting other elements into a structure from the Materials Project or the Crystallography Open Database and relaxing it with the learned potential PET-OMat"}, "values": {"refractive_index_at_long_wavelengths": 1.97, "electronic_permittivity": 3.9, "refractive_index_at_589_nm": 2.01, "refractive_index_at_589_nm_by_polarisation": {"along a": 2.0, "along b": 2.04, "along c": 2.0}, "birefringence_at_long_wavelengths": 0.034, "birefringence_at_589_nm": 0.037, "abbe_number": 37, "onset_of_direct_absorption_at_1_per_μm_eV": 5.3, "onset_above_band_gap_eV": 0.43, "onset_of_direct_absorption_at_10_per_μm_eV": 5.85, "direct_absorption_at_589_nm_per_μm": 0, "efficiency_of_an_ideal_solar_cell_0.5_μm_thick_by_direct_absorption_percent": 0.0}, "ground_state": {"method": "r²SCAN", "program": "dft", "energy_above_hull_meV_per_atom": 0, "magnetic_order": "none"}, "notes_on_the_results": {"notes": ["Every transition is moved up by 1.02 eV, which makes the least direct gap 4.99 eV, as in HSE06. The band gap in HSE06 is 4.87 eV, and without phonons nothing is absorbed between the two.", "The transition across r²SCAN's least direct gap, at the zone-boundary point k = (0, 1, 0), is forbidden or nearly so: its Kane energy 2|p|²/m is under 0.01 eV. The first transition at that point whose mean Kane energy is 1 eV or more lies 1.41 eV higher.", "Direct absorption that is under 1 per μm, but can still matter in a thick piece, begins at the least direct gap of 4.99 eV.", "Some polarisation reaches 1 per μm at 5.26 eV, and at 5.41 eV all of them do, a spread of 0.15 eV. By axis, it is first reached at 5.26 eV along a, 5.41 eV along b and 5.27 eV along c.", "Up to 12 eV, the mean ε₂, smoothed, has peaks of 6.3 at 7.1 eV and 4.6 at 9.2 eV."]}, "run_times": {"this_property": ["HSE06 single point with band energies (14 atoms, 36 k-points, bands at 5 k-points): 20 s on 16 vCPUs (AMD EPYC).", "r²SCAN single point with independent-particle optics, 2 runs (14 atoms, 96 k-points): 23 s (1 k-point for the optics, 52 empty bands) and 14 min (73 empty bands) on 4 vCPUs (AMD EPYC).", "Together these used 63 vCPU-minutes."]}}